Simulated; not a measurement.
{"material": "amorphous SiO₂/largely crystalline HfO₂ with an oxide layer of C, at 10.9×10¹⁴ cations/cm²", "family": "thinner and thicker dipole layers between amorphous silica and largely crystalline hafnia", "design": {"dopant": "C", "codopant": null, "share": 50, "cations": 12}, "added_cations_1e14_per_cm2": {"C": 10.88}, "method": "Learned potentials made this structure. NEP89 quenched the two films, and PET-MAD relaxed them, and then, with every mass set to 25 u, melted the middle of the stack at 5000 K, held it at 3200 K for 4.5 ps, cooled it to 1400 K in 9 ps and then to 100 K, and relaxed it. r²SCAN at 500 eV (PAW, Γ point, dipole correction) then relaxed it for up to 12 steps, towards 0.12 eV/Å. Atoms tagged 0 stayed where the potentials put them, and those tagged 2 moved as one body. The undoped stacks' and crystalline oxides' values were calculated beforehand in the DFT code, with the same PAW files. A threshold shift is the vacuum step of a blank, which is the same stack with a layer of HfO₂, less this stack's. In trials with C alone, at eight cations a cell, no chain of bonds joined the silica to the hafnia in 12 of 16 cells. The shift of such a cell is that of two separate faces with the oxide between them, and not of a bonded gate stack. About half of the carbon was free CO₂. The blank's layer has as many cations as this one. What HSE06 adds to the blank is taken from a blank with eight. No cell was tested for whether bonds still join the silica to the hafnia.", "check_against_measurements": "At this dose the method failed its check. With La, Al and Y, mean shifts from the blank were 0.37 V off, where predicting no shift gives 0.29, though the three came out in the measured order. From the stack with no layer, which wasn't the check's zero, they were 0.20 V off. The measured values were interpolated or scaled from other doses, and the other elements and quantities are unchecked at this one. No measured shift was compared for C.", "limits": "There is no silicon channel, gate metal or fixed charge, and the layer was put at the interface by hand. The potentials have no explicit long-range electrostatics. PET-MAD's energies favour large dipoles more than r²SCAN's do, so it probably exaggerates differences between layers. The slab's free faces can set its gap. The melt's height is fixed by an assumed volume for each oxide, which the added thickness mostly repeats.", "note": "This is one small glass. Its step scatters from glass to glass by 0.6 to 1.2 V, depending on the layer, so only the mean of many is a prediction. A state's shares are as the DFT code divides it among the atoms, and another division would give other shares.", "zero_of_the_shifts": "The blank only adds HfO₂ to HfO₂, which should shift nothing, yet its vacuum step lies 0.41 ± 0.05 V from that of the stack with no layer, for an unknown cause. So the zero of these shifts is unsure by about that much, and those from the blank were mostly more negative than the measured ones.", "r2SCAN": {"vacuum_step_hafnia_less_silica_eV": -0.075, "slab_gap_eV": 4.195, "highest_filled_state_shares": {"Si": 0.0, "O": 0.95, "Hf": 0.03, "C": 0.02}, "lowest_empty_state_shares": {"Si": 0.27, "O": 0.69, "Hf": 0.0, "C": 0.03}, "threshold_shift_V": -0.63, "largest_force_left_eV_per_angstrom": 1.133, "dopants": {"C": {"effective_coordination_number": 2.06, "oxygen_bond_angstrom": 1.173, "share_of_its_oxygens_on_Si": 0.0, "share_of_its_oxygens_on_Hf": 0.2}}, "Si_O_Si_bridges": 48, "oxygens_on_one_Si": 0, "O_O_bonds": 0}, "structure_from_the_learned_potentials": {"cell_angstrom": [10.5, 10.5, 32.0], "elements": "Si Si O O Si O Si O O O O O Si O O O Si O O O O Si O O Si O O O O O Si O O O O O O Si O O Si O O O Si O O O O O O Si O Si O O O Si O Si Si O Si Si Si Si Si O Si O Si O O O O Hf O Hf O O Hf O O Hf Hf Hf O Hf Hf O Hf O O O O O O O O Hf Hf O O O Hf Hf O Hf O O O O O Hf O O Hf Hf O O O Hf O O O O O Hf O O O Hf Hf O O O O Hf Hf Hf O O O O O C O O O O O O O O C C C O C O C O O O O O O O C C C C O O O O C O O C", "tags": "111011001010100101001111001110011000111011100111001000000111101000000110222122221111121121111222212122212212221121122211112111211122212211212121111111111111111111111111111111111111", "positions_angstrom": [[9.69, 7.322, 11.59], [9.842, 4.37, 11.262], [9.507, 7.515, 9.977], [8.092, 8.083, 7.663], [0.188, 2.766, 8.981], [8.282, 7.668, 12.357], [3.524, 4.917, 7.689], [3.116, 3.634, 6.744], [1.783, 9.562, 10.139], [4.098, 6.416, 5.197], [4.12, 3.31, 11.303], [0.769, 2.7, 5.768], [1.447, 9.411, 11.73], [2.774, 8.664, 6.167], [2.64, 6.227, 7.33], [7.656, 1.384, 9.598], [5.498, 5.743, 5.829], [0.167, 4.136, 9.871], [1.29, 6.825, 5.241], [4.812, 10.078, 5.761], [4.182, 8.529, 10.161], [4.297, 4.774, 10.564], [10.247, 5.811, 11.917], [3.723, 0.655, 10.689], [6.309, 0.128, 5.955], [5.06, 5.32, 7.336], [5.485, 8.02, 12.387], [3.911, 6.143, 11.4], [3.343, 4.679, 9.262], [6.863, 2.955, 7.398], [2.055, 2.389, 6.724], [5.195, 2.086, 9.175], [2.811, 8.63, 12.336], [10.346, 6.828, 7.582], [1.585, 2.335, 8.282], [8.13, 5.674, 8.676], [0.866, 0.406, 12.194], [7.388, 0.697, 11.059], [6.058, 1.467, 11.62], [6.619, 6.899, 5.773], [10.223, 1.45, 11.62], [10.373, 1.555, 10.004], [6.828, 6.975, 10.432], [3.594, 10.123, 8.196], [2.75, 7.057, 5.936], [8.236, 4.556, 10.993], [5.836, 4.717, 10.036], [7.079, 9.605, 10.969], [6.418, 1.572, 5.196], [9.166, 7.465, 5.341], [8.728, 0.881, 11.951], [3.431, 10.082, 6.59], [10.021, 4.987, 5.831], [7.791, 7.989, 6.056], [2.642, 0.963, 6.226], [6.151, 4.342, 5.222], [6.517, 0.387, 7.54], [4.054, 7.786, 11.611], [0.264, 8.391, 12.088], [3.338, 9.866, 9.751], [4.754, 1.91, 10.734], [9.66, 3.036, 7.751], [7.256, 5.456, 10.037], [9.029, 7.041, 8.503], [10.364, 6.546, 5.971], [6.956, 3.012, 5.765], [6.589, 1.735, 8.426], [8.534, 3.008, 5.369], [9.867, 3.431, 6.176], [10.207, 3.026, 12.153], [6.91, 8.112, 11.577], [7.341, 9.453, 5.503], [6.039, 7.431, 26.798], [8.431, 9.18, 24.791], [3.231, 0.43, 26.745], [5.601, 3.937, 21.506], [5.71, 2.181, 24.987], [9.848, 0.427, 25.276], [6.038, 0.431, 26.798], [3.181, 9.182, 24.788], [0.308, 7.331, 21.474], [1.818, 3.944, 23.004], [1.523, 5.636, 21.139], [2.94, 2.175, 22.623], [0.374, 3.969, 21.579], [7.182, 9.18, 26.375], [1.782, 7.462, 22.891], [8.172, 2.188, 22.661], [4.597, 7.431, 25.271], [6.869, 9.186, 21.1], [2.998, 9.132, 22.638], [0.817, 6.987, 16.47], [7.075, 7.454, 22.932], [5.71, 5.68, 24.986], [3.181, 2.182, 24.789], [0.789, 0.427, 26.801], [3.181, 5.684, 24.789], [4.328, 2.192, 21.194], [8.479, 3.932, 26.75], [8.164, 5.688, 22.664], [1.934, 5.678, 26.376], [6.038, 3.932, 26.8], [0.459, 9.179, 24.988], [6.519, 4.57, 13.545], [7.184, 5.68, 26.376], [1.934, 2.178, 26.376], [5.218, 0.194, 14.272], [7.183, 2.18, 26.376], [0.789, 3.929, 26.804], [3.229, 3.93, 26.744], [9.767, 9.209, 21.264], [1.144, 10.438, 19.573], [8.43, 2.182, 24.792], [5.647, 7.444, 21.492], [4.398, 9.204, 21.224], [3.23, 7.431, 26.747], [9.846, 7.428, 25.276], [4.598, 3.932, 25.272], [4.348, 7.425, 23.114], [9.577, 3.922, 23.147], [7.042, 3.944, 22.944], [2.946, 5.681, 22.643], [0.458, 5.679, 24.989], [4.327, 0.437, 23.128], [9.558, 5.655, 21.197], [9.584, 7.403, 23.118], [0.458, 2.179, 24.991], [5.63, 0.441, 21.498], [4.333, 3.931, 23.117], [1.823, 0.315, 22.617], [0.79, 7.428, 26.801], [1.935, 9.177, 26.375], [9.846, 3.928, 25.277], [4.335, 5.683, 21.186], [8.48, 7.431, 26.751], [8.48, 0.429, 26.749], [7.06, 0.426, 22.937], [8.246, 9.208, 22.641], [4.598, 0.432, 25.273], [0.274, 0.62, 21.34], [5.709, 9.181, 24.985], [9.577, 0.501, 23.102], [8.43, 5.683, 24.791], [5.534, 0.478, 19.125], [1.516, 2.322, 21.123], [8.514, 0.364, 15.444], [9.535, 2.256, 21.127], [4.402, 2.33, 16.939], [1.248, 2.758, 16.963], [6.792, 5.692, 21.121], [5.365, 9.864, 17.104], [9.71, 4.612, 14.938], [0.926, 0.533, 16.397], [8.204, 4.339, 18.311], [4.325, 3.323, 16.341], [9.018, 8.237, 18.534], [1.072, 6.271, 17.345], [3.995, 6.658, 17.495], [5.432, 10.41, 18.111], [6.812, 6.202, 15.167], [4.669, 7.091, 18.313], [8.417, 1.381, 16.0], [1.297, 5.553, 18.227], [4.285, 4.314, 15.748], [1.466, 4.642, 14.403], [3.252, 1.425, 14.285], [1.842, 8.662, 20.73], [2.682, 9.066, 18.683], [1.927, 9.399, 19.566], [4.231, 0.8, 14.276], [6.67, 5.388, 14.354], [0.338, 4.629, 14.663], [6.783, 2.194, 21.14], [5.418, 7.5, 19.115], [6.023, 3.996, 19.02], [8.233, 8.893, 18.007], [7.128, 4.166, 18.672], [8.612, 9.848, 14.898], [9.808, 7.555, 19.052], [1.092, 1.641, 16.688]]}, "structure_after_r2SCAN": {"cell_angstrom": [10.5, 10.5, 32.0], "elements": "Si Si O O Si O Si O O O O O Si O O O Si O O O O Si O O Si O O O O O Si O O O O O O Si O O Si O O O Si O O O O O O Si O Si O O O Si O Si Si O Si Si Si Si Si O Si O Si O O O O Hf O Hf O O Hf O O Hf Hf Hf O Hf Hf O Hf O O O O O O O O Hf Hf O O O Hf Hf O Hf O O O O O Hf O O Hf Hf O O O Hf O O O O O Hf O O O Hf Hf O O O O Hf Hf Hf O O O O O C O O O O O O O O C C C O C O C O O O O O O O C C C C O O O O C O O C", "tags": "111011001010100101001111001110011000111011100111001000000111101000000110222122221111121121111222212122212212221121122211112111211122212211212121111111111111111111111111111111111111", "positions_angstrom": [[9.704, 7.319, 11.592], [9.843, 4.359, 11.261], [9.508, 7.511, 9.978], [8.092, 8.083, 7.663], [0.192, 2.767, 8.977], [8.304, 7.685, 12.353], [3.524, 4.917, 7.689], [3.116, 3.634, 6.744], [1.806, 9.56, 10.14], [4.098, 6.416, 5.197], [4.143, 3.304, 11.31], [0.769, 2.7, 5.768], [1.475, 9.402, 11.73], [2.774, 8.664, 6.167], [2.64, 6.227, 7.33], [7.673, 1.383, 9.585], [5.498, 5.743, 5.829], [0.17, 4.132, 9.872], [1.29, 6.825, 5.241], [4.812, 10.078, 5.761], [4.207, 8.525, 10.152], [4.315, 4.764, 10.558], [10.24, 5.801, 11.92], [3.748, 0.644, 10.696], [6.309, 0.128, 5.955], [5.06, 5.32, 7.336], [5.511, 8.053, 12.382], [3.955, 6.141, 11.392], [3.348, 4.674, 9.264], [6.863, 2.955, 7.398], [2.055, 2.389, 6.724], [5.206, 2.085, 9.185], [2.832, 8.612, 12.32], [10.346, 6.828, 7.582], [1.585, 2.335, 8.282], [8.13, 5.674, 8.676], [0.889, 0.401, 12.193], [7.417, 0.681, 11.038], [6.089, 1.456, 11.611], [6.619, 6.899, 5.773], [10.242, 1.445, 11.616], [10.39, 1.554, 10.003], [6.834, 6.953, 10.454], [3.594, 10.123, 8.196], [2.75, 7.057, 5.936], [8.238, 4.531, 10.984], [5.848, 4.696, 10.024], [7.1, 9.595, 10.936], [6.418, 1.572, 5.196], [9.166, 7.465, 5.341], [8.758, 0.852, 11.928], [3.431, 10.082, 6.59], [10.021, 4.987, 5.831], [7.791, 7.989, 6.056], [2.642, 0.963, 6.226], [6.151, 4.342, 5.222], [6.517, 0.387, 7.54], [4.085, 7.783, 11.605], [0.295, 8.378, 12.065], [3.36, 9.863, 9.752], [4.771, 1.902, 10.744], [9.66, 3.036, 7.751], [7.262, 5.443, 10.034], [9.029, 7.041, 8.503], [10.364, 6.546, 5.971], [6.956, 3.012, 5.765], [6.589, 1.735, 8.426], [8.534, 3.008, 5.369], [9.867, 3.431, 6.176], [10.203, 3.016, 12.15], [6.935, 8.114, 11.572], [7.341, 9.453, 5.503], [7.578, 8.337, 26.704], [9.97, 10.086, 24.697], [4.771, 1.336, 26.651], [7.142, 4.828, 21.434], [7.249, 3.087, 24.893], [11.387, 1.333, 25.182], [7.578, 1.337, 26.704], [4.721, 10.088, 24.694], [1.876, 8.249, 21.392], [3.354, 4.859, 22.875], [3.09, 6.571, 21.028], [4.48, 3.074, 22.535], [1.94, 4.875, 21.437], [8.722, 10.086, 26.281], [3.332, 8.379, 22.805], [9.726, 3.099, 22.558], [6.136, 8.337, 25.177], [8.415, 10.07, 21.0], [4.557, 10.044, 22.561], [1.65, 6.034, 17.153], [8.616, 8.339, 22.833], [7.249, 6.586, 24.892], [4.72, 3.088, 24.695], [2.329, 1.334, 26.707], [4.72, 6.59, 24.695], [5.868, 3.086, 21.106], [10.019, 4.838, 26.656], [9.726, 6.582, 22.554], [3.474, 6.584, 26.282], [7.578, 4.838, 26.706], [1.999, 10.085, 24.894], [6.79, 5.167, 13.87], [8.723, 6.586, 26.282], [3.474, 3.084, 26.282], [6.628, -0.06, 14.098], [8.723, 3.086, 26.282], [2.328, 4.835, 26.71], [4.769, 4.837, 26.65], [11.298, 10.112, 21.154], [2.648, 11.339, 19.445], [9.97, 3.088, 24.698], [7.198, 8.334, 21.413], [5.948, 10.102, 21.135], [4.77, 8.337, 26.653], [11.386, 8.334, 25.182], [6.137, 4.838, 25.178], [5.891, 8.322, 23.013], [11.131, 4.838, 23.015], [8.587, 4.845, 22.85], [4.489, 6.588, 22.557], [1.998, 6.585, 24.895], [5.869, 1.34, 23.03], [11.116, 6.591, 21.07], [11.125, 8.312, 23.016], [1.998, 3.085, 24.897], [7.177, 1.339, 21.424], [5.867, 4.826, 23.022], [3.366, 1.204, 22.522], [2.33, 8.334, 26.707], [3.475, 10.083, 26.281], [11.386, 4.834, 25.183], [5.872, 6.564, 21.102], [10.019, 8.337, 26.657], [10.019, 1.335, 26.655], [8.606, 1.328, 22.834], [9.786, 10.099, 22.545], [6.138, 1.338, 25.179], [1.814, 1.522, 21.261], [7.248, 10.088, 24.891], [11.122, 1.405, 23.001], [9.97, 6.589, 24.697], [7.016, 1.308, 19.011], [3.068, 3.202, 21.044], [9.435, -0.086, 15.146], [11.082, 3.148, 21.021], [5.146, 2.525, 16.875], [1.999, 2.41, 16.702], [8.346, 6.581, 21.003], [6.884, 10.479, 17.119], [9.841, 4.926, 14.973], [1.757, 0.11, 16.503], [9.566, 5.341, 18.205], [4.8, 3.558, 16.473], [10.824, 9.192, 18.65], [1.962, 5.366, 18.045], [4.85, 7.198, 17.955], [6.924, 11.119, 18.075], [7.244, 6.229, 15.882], [5.718, 7.718, 18.513], [9.369, 1.041, 15.442], [2.27, 4.682, 18.935], [4.463, 4.596, 16.064], [1.528, 4.504, 14.316], [4.436, 0.756, 14.176], [3.406, 9.603, 20.628], [4.28, 10.042, 18.612], [3.482, 10.336, 19.475], [5.532, 0.351, 14.134], [7.023, 5.704, 14.87], [0.437, 4.717, 14.647], [8.333, 3.097, 21.024], [6.658, 8.214, 19.028], [7.377, 4.914, 18.86], [9.934, 9.838, 18.28], [8.485, 5.141, 18.551], [9.513, 9.294, 14.845], [11.733, 8.512, 18.978], [1.892, 1.258, 16.621]]}, "run_times": ["melt and quench of 2 cells with the learned potential PET-MAD, 64 runs (180 atoms): 2,877 to 6,051 s each on 4 vCPUs (AMD EPYC, Intel Xeon).", "r²SCAN relaxation, 117 runs (180 atoms): 285 to 1,718 s each on 16 vCPUs (AMD EPYC, Intel Xeon).", "HSE06 single point, 3 runs (180 atoms): 545 to 676 s each on 16 vCPUs (AMD EPYC).", "r²SCAN relaxation, 4 runs (180 atoms): 902 to 1,943 s each on 16 vCPUs (AMD EPYC, Intel Xeon)."]}